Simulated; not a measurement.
{"formula": "Na2Ag3Zn", "space_group": "R-3m", "property": "relaxed structure and formation energy", "method": {"name": "r²SCAN", "program": "dft", "known_error": "On alloys and other crystals with few anions or none in our tests, it missed measured formation enthalpies by 0.05 eV per atom and volumes by 1.5% on average. Its competing phases and elements may have used any of our builds. Put on one zero, their energies agreed within 0.13 meV per atom in nine of ten, but about one magnetic run in fifty ended in another state."}, "notes": ["A learned potential took the relaxation's first steps, and DFT finished it. No distortion of lower symmetry was looked for, except any that an order of spins or orbitals brings, so the crystal may be unstable against one.", "The hull is built from a list of measured and predicted phases of these elements, in the same method. Most of those were relaxed by a learned potential and then loosely by DFT, which in a few left the potential's cell as it was.", "In our tests the cohesive energies of 22 transition metals missed by 0.4 eV per atom on average, and a compound carries its elements' errors in proportion.", "The states at the Fermi level are averaged over about 0.1 eV.", "The formation energy is relative to bcc Na, fcc Ag and hcp Zn."], "caution": "Some of these results are doubtful; see the notes after them.", "values": {"formation_energy_eV_per_atom": -0.086, "energy_above_hull_meV_per_atom": 0, "cohesive_energy_eV_per_atom": 2.12, "band_gap_eV": 0.0, "states_at_fermi_level_per_eV_per_atom": 0.27, "unenhanced_sommerfeld_coefficient_mJ_per_K2_per_mol_of_atoms": 0.63, "density_g_per_cm3": 6.05, "volume_Å3_per_atom": 19.89, "magnetic_order": "none", "dimensions_of_bonding": 3, "is_polar": false, "nearest_neighbours_Å": {"Ag–Zn": 2.71, "Na–Ag": 3.16}, "neighbours": {"Na": "9 Ag (3 at 3.16 and 6 at 3.25 Å), 4 Na (1 at 3.22 and 3 at 3.44 Å) and 3 Zn at 3.31 Å", "Ag": "2 Zn at 2.71 Å, 4 Ag at 2.82 Å and 6 Na (2 at 3.16 and 4 at 3.25 Å) [icosahedron]", "Zn": "6 Ag at 2.71 Å and 6 Na at 3.31 Å [icosahedron]"}, "lowest_mixture_of_other_formulas": [{"formula": "NaAg2", "space_group": "Fd-3m", "share_of_atoms": 0.5, "formation_energy_eV_per_atom": -0.074, "structure_is_from": "the Materials Project"}, {"formula": "NaAgZn", "space_group": "Imma", "share_of_atoms": 0.5, "formation_energy_eV_per_atom": -0.08, "structure_is_from": "Alexandria"}], "energy_above_that_mixture_meV_per_atom": -9}, "structure": {"cell": {"a": 5.65, "c": 12.949}, "sites": [["Na", "6c", 0, 0, 0.3758], ["Ag", "9d", 0.5, 0, 0.5], ["Zn", "3a", 0, 0, 0]], "relaxed_in": "r²SCAN", "before_relaxation": {"source": "a guess, made by putting other elements into another crystal's structure, and relaxing or resizing it with learned potentials", "space_group": "R-3m", "cell": {"a": 5.648, "c": 12.806}, "sites": [["Na", "6c", 0, 0, 0.3756], ["Ag", "9d", 0.5, 0, 0.5], ["Zn", "3a", 0, 0, 0]]}}, "notes_on_the_results": {"notes": ["Learned potentials relaxed some other structures of this formula and put them higher, and DFT didn't calculate them, so one may still be lower. The nearest is in space group P6_3/mmc, and is estimated to lie about 15 meV per atom higher.", "The relaxed crystal is itself among the listed phases, one built by analogy with a form of Na₂Ag₃In.", "No lower state came from starting with parallel spins."]}, "run_times": {"relaxation_and_ground_state": ["The learned potential PET-MAD, first guess at the structure, which DFT may not use (6 atoms): 10 s on 4 vCPUs (AMD EPYC).", "r²SCAN single point, 5 runs (6 atoms): from 7 s (7×7×7 k-mesh, light settings) to 12 s (9×9×9 k-mesh) on 4 vCPUs (Intel Xeon), summing to 49 s.", "r²SCAN relaxation (6 atoms, 7×7×7 k-mesh, 6 steps): 16 s on 4 vCPUs (Intel Xeon).", "r²SCAN single point with band energies (6 atoms, 432 k-points, bands at 189 k-points): 23 s on 4 vCPUs (Intel Xeon).", "Together these used 6.5 vCPU-minutes."]}}